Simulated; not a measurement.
{"formula": "Eu3In2P4", "space_group": "Pnnm", "property": "relaxed structure and ground state", "method": {"name": "r²SCAN+rVV10", "program": "dft", "in_general": "The crystal is relaxed with density functional theory in a plane-wave PAW code, using r²SCAN+rVV10, with spin. That is r²SCAN, a meta-GGA functional, with the nonlocal rVV10 term for dispersion forces. DFT starts from a learned potential's guess (PET-MAD or PET-OMat) where that lies near the starting structure, and from the starting structure too where the guess goes far. A few collinear magnetic orders are tried wherever a moment survives, and the relaxation keeps the starting symmetry unless such an order lowers it. All this is at 0 K, for perfectly ordered crystals, without zero-point energy, spin–orbit coupling or a Hubbard U.", "caveats": ["r²SCAN can make the volume of a compound of divalent Eu 5% too small. It also binds trivalent Eu too weakly, by about 0.6 eV for each Eu atom beyond its usual error, in our test against measurement."]}, "notes": ["r²SCAN can make the volume of a compound of divalent Eu 5% too small. It also binds trivalent Eu too weakly, by about 0.6 eV for each Eu atom beyond its usual error, in our test against measurement."], "values": {"volume_Å3_per_atom": 24.78, "density_g_per_cm3": 6.03, "formation_energy_eV_per_atom": -1.057, "cohesive_energy_eV_per_atom": 4.02, "band_gap_eV": 0.0, "magnetic_order": "ferromagnetic", "net_spin_moment_μB_per_formula_unit": 20.97, "largest_atomic_spin_moment_μB": 6.8}, "structure": {"cell": {"a": 6.549, "b": 15.943, "c": 4.272}, "sites": [["Eu", "2a", 0, 0, 0], ["Eu", "4g", 0.2903, 0.1974, 0], ["In", "4g", 0.1425, 0.4114, 0], ["P", "4g", 0.2301, 0.8298, 0], ["P", "4g", 0.2472, 0.5692, 0]], "relaxed_in": "r²SCAN+rVV10", "starting_structure": "a measured one from the Crystallography Open Database", "before_relaxation": {"space_group": "Pnnm", "cell": {"a": 6.699, "b": 16.097, "c": 4.271}, "sites": [["Eu", "2a", 0, 0, 0], ["Eu", "4g", 0.2901, 0.1985, 0], ["In", "4g", 0.1376, 0.4138, 0], ["P", "4g", 0.2395, 0.8324, 0], ["P", "4g", 0.2425, 0.5687, 0]]}}, "measured": ["Measured at 90 K: a = 6.699 Å, b = 16.097 Å and c = 4.271 Å (Jiang et al., Inorganic Chemistry, 2005; COD 4309280). The relaxed volume is 3.1% smaller. In the measured cell, the relaxed fractional coordinates put every atom within 0.08 Å of its measured place."], "notes_on_the_results": {"notes": ["Relaxed Eu₃In₂P₄: space group Pnnm, 18 atoms in the primitive cell, 24.78 Å³ per atom, 6.03 g/cm³", "Neighbours: Eu1 has 6 P (4 at 2.92 and 2 at 3.10 Å), 4 In at 3.47 Å and 2 Eu at 3.68 Å [EuP₆ octahedron, angles 86 to 94°]. Eu2 has 6 P at 2.97 to 3.44 Å, 3 In (1 at 3.55 and 2 at 3.59 Å) and 1 Eu at 3.68 Å [EuP₆ octahedron, uneven bonds, angles 80 to 98°]. In has 4 P (1 at 2.57, 1 at 2.61 and 2 at 2.64 Å), 1 In at 3.39 Å and 5 Eu (2 at 3.47, 1 at 3.55 and 2 at 3.59 Å) [InP₄ tetrahedron, angles 98 to 113°]. P1 has 2 In at 2.64 Å (108° apart) and 5 Eu at 3.01 to 3.44 Å. P2 has 2 In at 2.57 and 2.61 Å (82° apart) and 4 Eu (2 at 2.92 and 2 at 2.97 Å).", "Formation energy: −1.057 eV per atom, from distorted bcc Eu (space group Cmme, antiferromagnetic in r²SCAN+rVV10), fcc In (space group Fm-3m) and black P (space group Cmce; measured enthalpies usually start from red P or else from white P, which lies higher).", "Magnetism: ferromagnetic, with a net moment of 20.97 μB per formula unit (μ₀M = 1.096 T). The moments within atomic spheres, whose radii are about 0.4 of each atom's shortest bond and so grow with it, are Eu1 6.73, Eu2 6.80, P1 −0.04, P2 −0.05 μB.", "This is the lowest state found from ten collinear starts. On the structure relaxed from parallel spins, rougher runs with fewer k-points give the states these energies in meV per Eu, by the share of pairs that are opposed: parallel, 0; half of Eu1–Eu2 at 3.68 Å, none of Eu2–Eu2 at 4.25 Å and half of Eu1–Eu2 at 5.61 Å, +10.1; none of Eu1–Eu2 at 3.68 Å, all of Eu2–Eu2 at 4.25 Å and none of Eu1–Eu2 at 5.61 Å, +12.0; all of Eu1–Eu2 at 3.68 Å, none of Eu2–Eu2 at 4.25 Å and all of Eu1–Eu2 at 5.61 Å, +18.6. With the full k-points, and relaxed only where that promised a gain, the best other state lies 10.0 meV per Eu higher. The list leaves out further states, from +17.9 up.", "Band gap (r²SCAN+rVV10): none, as the valence and conduction bands overlap, by at least 0.13 eV. The density of states at the Fermi level, averaged over about 0.1 eV, is 0.14 per eV per atom. Its spin polarisation is 71%, in favour of the majority spin. It isn't a half-metal: the minority spin has a gap of 1.16 eV, but the Fermi level lies 0.07 eV above it. But r²SCAN puts europium's filled 4f states too high, which often closes a gap, and makes what is said of the two spins unreliable. The electrons here nearly fill whole bands, so the real crystal may well be a semiconductor."], "on_the_method": {"caveats": ["The density of states at the Fermi level, averaged over about 0.1 eV, is 0.14 per eV per atom. Its spin polarisation is 71%, in favour of the majority spin. It isn't a half-metal: the minority spin has a gap of 1.16 eV, but the Fermi level lies 0.07 eV above it. But r²SCAN puts europium's filled 4f states too high, which often closes a gap, and makes what is said of the two spins unreliable."]}}, "run_times": {"this_calculation": ["r²SCAN+rVV10 single point (18 atoms, 24 k-points, spin-polarised): 20 s on 4 vCPUs (AMD EPYC).", "r²SCAN+rVV10 single point, 14 runs (spin-polarised): from 10 s (18 atoms, 80 k-points, light settings) to 1.7 min (72 atoms, 32 k-points, light settings) on 16 vCPUs, summing to 8.5 min.", "r²SCAN+rVV10 relaxation (18 atoms, 84 k-points, spin-polarised, 5 steps): 24 s on 16 vCPUs (AMD EPYC).", "r²SCAN+rVV10 single point with band energies, 3 runs (18 atoms, 192 k-points, spin-polarised): from 26 s (bands at 17 k-points) to 89 s (bands at 126 k-points) on 16 vCPUs, summing to 2.6 min.", "Together these used 3.1 vCPU-hours."]}}